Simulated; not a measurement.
{"formula": "YCBr", "space_group": "C2/m", "property": "orbital make-up of the electronic states", "method": {"name": "r²SCAN+rVV10, with Löwdin's projections of the states", "program": "our DFT code", "known_error": "In our tests on 61 crystals, our DFT code and VASP agreed within 0.05 eV on a centre and 1 point on a share nine times in ten, but another choice of orbitals often changes a share by 10 to 60% of itself, and typically moves a centre by 0.1 eV, or by 0.3 for an early metal's d and 0.7 for a metal's p."}, "notes": ["Our DFT code projects the states on free atoms' orbitals, made orthogonal by Löwdin's method, and our own script averages over energy, so counts and shares are approximate.", "A shell's centre is the mean energy of the middle 80% of its filled states, over all its element's atoms, and its marks are the means around their 10% and 90% points. Its count includes its share of the bonds, so a formally empty shell has one too.", "Energies are from the Fermi level, and states are counted down to −17 eV. A shell may have gaps between its marks, so its centre is a mean and needn't be a level. Weight in a distant band can pull a mark far out, and the centre too.", "Densities of states are of both spins, and are converged to about 5%, except beside narrow peaks and in dips. Those at the Fermi level are averaged over about 0.1 eV, so beside a steep edge they take in its tail.", "The rest of the states lies in shells that aren't named, such as most elements' outer s, or in no orbital, as between the atoms. Most metals' empty p shells aren't projected on, so their neighbours' counts and shares take in part of that weight.", "The d shell of Y is wide enough to take in part of the neighbours' states, so its weight in the filled states and at the Fermi level can be too high.", "These states are calculated without spin–orbit coupling, which would split Br 4p."], "structure": {"cell": {"a": 6.963, "b": 3.767, "c": 9.948, "beta": 99.73}, "sites": [["Y", "4i", 0.0903, 0, 0.3514], ["C", "4i", 0.4123, 0, 0.4614], ["Br", "4i", 0.2981, 0, 0.8396]], "relaxed_in": "r²SCAN+rVV10", "starting_structure": "a calculated one from the Materials Project"}, "values": {"filled_shells": {"Y 4d": {"electrons_per_atom": 1.9, "centre_eV": null, "lower_mark_eV": null, "upper_mark_eV": -0.5}, "C 2p": {"electrons_per_atom": 3.1, "centre_eV": null, "lower_mark_eV": null, "upper_mark_eV": -2.0}, "Br 4p": {"electrons_per_atom": 5.3, "centre_eV": -4.49, "lower_mark_eV": -5.6, "upper_mark_eV": -3.6}}, "states_at_the_fermi_level_per_eV_per_atom": 0.24, "mean_states_per_eV_per_atom_in_ranges_from_the_fermi_level": {"−1.5 to 0 eV": 0.17, "−0.3 to 0 eV": 0.27, "0 to 0.3 eV": 0.23, "0 to 1.5 eV": 0.23}, "shares_at_the_fermi_level_percent": {"Y 4d": 62, "C 2p": 30, "Br 4p": 6, "the rest": 3}, "states_at_the_fermi_level_per_eV_per_atom_of_its_element": {"Y 4d": 0.45, "C 2p": 0.22, "Br 4p": 0.041}}, "ground_state": {"method": "r²SCAN+rVV10", "program": "our DFT code", "energy_above_hull_meV_per_atom": 0, "magnetic_order": "none"}, "notes_on_the_results": {"notes": ["Part of Y 4d lies far down, among the s bands, which pull its lower mark down to −11.7 eV, and can pull its centre too, which comes out at −4.22 eV, so neither is given as a value.", "Part of C 2p lies far down, among the s bands, which pull its lower mark down to −9.9 eV, and can pull its centre too, which comes out at −4.97 eV, so neither is given as a value.", "Within 1.5 eV of the Fermi level the density of states, per eV and atom and averaged over about 0.1 eV, is highest (0.28) at −0.20 eV. Within 1.5 eV of the Fermi level it is lowest (0.13) at the lower end of that range."]}, "run_times": {"this_property": ["Our DFT code, r²SCAN+rVV10 single point with density of states (6 atoms, 484 k-points, 2,800-point k-mesh for the density of states): 18 s on 16 vCPUs (AMD EPYC)."]}}